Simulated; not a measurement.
{"material": "amorphous Al₂O₃", "defect": "Os in place of Al", "method": "These results are calculated by density functional theory, in the hybrid HSE06 unless a key names another functional. The film is modelled by 6 periodic cells, with no surface, which were chosen from 8 for a low energy and a wide gap. First the learned potential PET-MAD-S 1.6 quenched them from the melt at about 60 K/ps, with springs to keep hot anions from pairing. r²SCAN then aged each by keeping whichever of over 100 local disturbances lowered it, and r²SCAN+rVV10 relaxed it to zero stress. Plain r²SCAN then relaxed its atoms once more. Each site is a random Al atom of a cell. The film only relaxes about the defect, and isn't melted or annealed with it, so an impurity that was there during growth may be bonded otherwise. Our plane-wave PAW DFT code relaxed each charge at fixed volume and spin, first in r²SCAN (500 eV) from distorted starts and from the neighbouring charges' structures, and then in HSE06 (450 eV) from the best of those, at the k-point (¼, ¼, ¼), with Γ too for the band edges. Spin–orbit coupling and zero-point motion are left out. Charged cells have Kumagai and Oba's correction, and vertical levels that of Gake et al., both in our own code, with the film's dielectric constants from perturbation theory in r²SCAN, at Γ in one to three of its cells.", "known_error": "In our tests, mostly on vacancies, H and main-group guests in oxides and nitrides, a site's thermodynamic level in HSE06 moved by 0.05 eV in VASP at the same structures (root mean square), by 0.2 in a cell four times as large, and by 0.2 with 60% more starts, which moved a mean of six sites by 0.1. Most hardly moved, and a few by 1 eV or more. Those starts moved HSE06's vertical levels by 0.4 eV, and formation energies in both HSE06 and r²SCAN by 0.2, apart from two sites in Si₃N₄. Where we compared them, HSE06's gaps of such cells lay from about 1.5 eV under measured ones (SiO₂ and AlN) to about 1 over (Nb₂O₅), so whether a level near an edge is in a real film's gap isn't settled.", "check_against_measurements": "In HSE06, eleven vertical levels in amorphous oxides were 0.9 eV from measured absorption, photoemission and detrapping energies (root mean square), which misses our bar of 0.6, though an absorption also has the attraction that these leave out. The error in a change was 1.2 eV, against 2.1 for predicting none. HSE06's thermodynamic levels in two silicate glasses failed against redox potentials in melts: under 80% of pairs were in order, and changes were worse than predicting none. A melt compensates each charge and these cells don't, and the errors follow the defect's charge, by about 1 eV for each unit.", "definitions": "A level is the Fermi level at which two relaxed charges are equal in energy, whatever barrier lies between them. A vertical level keeps the atoms of its first charge, and has no attraction between electron and hole. Each method's edges are its own highest filled and lowest empty levels of the same cell with nothing added. They can be tail states, and they and the film's own traps can lie on the miscoordinated atoms that a fast quench leaves. U is the level at which a charge gains an electron less that at which it loses one. It is given only at sites where every carrier is on or beside the defect, and the spin on the Os changes in both steps with no bond between anions made or broken, so its mean needn't be the difference of the mean levels. A carrier counts as spread if under about half of it lies in a sphere of 15 atoms' volume. So small a cell can't hold a shallow, hydrogen-like state. A state with no unpaired electron is spin-restricted. Each method has its own state of each charge, which is the lowest that it found, except that one with a spread carrier has to be 0.7 eV lower to count, and one with a carrier trapped elsewhere 0.5 eV. Charges that weren't tried can be lower, as the film itself can trap further carriers. A bond is any contact within 0.45 Å of the covalent radii's sum that no third atom bridges at over 80°. Formation energies have the Fermi level at the method's own valence edge, and exchange atoms with hcp Os and fcc Al. They leave out what the glass itself gained, where undoing the defect shows a gain. If the Os held all the change, its formal valence would be the charge plus 3. An atom's spin or share is that in its Voronoi cell.", "charges_tried": ["+3", "+2", "+1", "0", "−1"], "site": "3 of 6", "place_angstrom": [2.73, 7.64, 8.69], "bonds_of_the_Al_that_was_there_in_r2scan": "O at 1.78, O at 1.80, O at 1.82, O at 1.82 Å", "the_host_cells_atoms_by_number_of_bonds_in_r2scan": {"Al": {"4": 24, "5": 19, "6": 1}, "O": {"2": 4, "3": 59, "4": 3}}, "structure_before_relaxing_made_from_the_r2scan_host": {"lattice_angstrom": [[10.36, -0.039, 0.271], [-0.034, 10.699, -0.003], [0.277, 0.0, 10.578]], "positions_angstrom": {"Al1": [6.64, 3.49, 2.89], "Al2": [4.87, 0.6, 7.61], "Al3": [2.27, 4.06, 1.76], "Al4": [3.29, 3.56, 9.6], "Al5": [0.26, 8.84, 6.88], "Al6": [3.86, 2.22, 3.16], "Al7": [3.17, 7.87, 3.93], "Al8": [5.97, -0.2, 2.23], "Al9": [10.06, 8.43, 10.14], "Al10": [8.07, 2.17, 9.55], "Al11": [4.71, -0.04, 4.65], "Al12": [8.14, 10.13, 8.16], "Al13": [0.46, 6.26, 5.13], "Al14": [3.46, 5.35, 4.43], "Al15": [5.37, 5.02, 0.51], "Al16": [1.55, 4.8, 7.58], "Al17": [7.13, 4.72, 5.48], "Al18": [10.1, 0.79, 10.67], "Al19": [1.89, 7.46, 0.78], "Al20": [8.29, 7.27, 4.02], "Al21": [7.85, 9.95, 4.78], "Al22": [5.95, 6.98, 3.01], "Al23": [2.87, 0.37, 9.79], "Al24": [0.23, 5.87, 2.11], "Al25": [1.54, 1.74, 7.71], "Al26": [4.91, 2.13, 0.48], "Al27": [7.89, 6.03, 0.9], "Al28": [6.01, 8.45, 6.64], "Al29": [8.56, 1.35, 2.71], "Al30": [9.77, 3.57, 4.16], "Al31": [2.48, 9.98, 6.29], "Al32": [5.62, 10.11, 9.77], "Al33": [0.95, 1.42, 2.79], "Al34": [4.57, 7.96, 0.97], "Al35": [2.71, 10.08, 2.18], "Al36": [9.54, 3.67, 7.27], "Al37": [4.51, 5.61, 7.4], "Al38": [10.14, 9.27, 2.44], "Al39": [4.81, 3.06, 5.75], "Al40": [7.15, 7.49, 9.43], "Al41": [9.93, 0.85, 5.75], "Al42": [10.46, 4.06, 10.46], "Al43": [6.22, 3.58, 8.28], "O44": [9.73, 6.1, 3.99], "O45": [8.01, 3.18, 8.09], "O46": [0.76, 10.31, 5.93], "O47": [9.71, 9.16, 8.56], "O48": [5.12, 10.07, 6.33], "O49": [7.03, 6.0, 4.34], "O50": [5.39, 2.39, 2.24], "O51": [5.5, 8.72, 2.36], "O52": [8.98, 8.91, 3.73], "O53": [2.1, 6.56, 4.51], "O54": [1.24, 0.91, 9.28], "O55": [1.8, 3.81, 10.6], "O56": [6.08, 3.57, 4.6], "O57": [1.96, 5.85, 1.54], "O58": [8.75, 4.0, 5.64], "O59": [3.99, 3.88, 0.65], "O60": [2.33, 10.07, 0.54], "O61": [8.89, 0.64, 4.27], "O62": [9.52, 5.29, 1.0], "O63": [4.83, 7.33, 7.3], "O64": [8.72, 0.54, 9.47], "O65": [9.81, 9.76, 0.74], "O66": [3.24, 9.4, 4.8], "O67": [7.5, 0.5, 1.72], "O68": [6.82, 5.84, 10.0], "O69": [4.52, 6.76, 4.11], "O70": [0.61, 4.18, 2.72], "O71": [6.48, 0.24, 8.48], "O72": [6.27, 4.9, 6.99], "O73": [6.35, -0.06, 4.04], "O74": [3.4, 4.04, 3.31], "O75": [10.36, 2.04, 7.15], "O76": [5.26, 6.37, 12.15], "O77": [8.5, 10.51, 6.46], "O78": [2.94, 0.8, 7.09], "O79": [3.82, 1.87, 9.85], "O80": [7.62, 7.09, 2.31], "O81": [2.41, 2.12, 2.14], "O82": [4.13, 1.72, 4.85], "O83": [1.13, 10.33, 2.92], "O84": [2.72, 6.01, 7.96], "O85": [10.08, 7.45, 6.29], "O86": [6.79, 4.61, 1.56], "O87": [3.88, 4.59, 5.97], "O88": [6.04, 8.53, 10.32], "O89": [5.19, 0.34, 0.63], "O90": [4.09, 0.24, 2.92], "O91": [7.08, 8.35, 5.21], "O92": [0.41, 2.14, 4.32], "O93": [2.04, 8.68, 7.39], "O94": [2.98, 8.29, 2.2], "O95": [10.09, 1.34, 1.84], "O96": [8.33, 3.04, 3.17], "O97": [6.45, 2.78, 9.97], "O98": [4.09, 10.17, 8.88], "O99": [7.21, 8.49, 7.98], "O100": [10.36, 4.52, 8.72], "O101": [8.67, 7.4, 10.3], "O102": [3.35, 7.56, -0.3], "O103": [0.7, 4.76, 6.04], "O104": [5.34, 2.32, 7.24], "O105": [2.33, 3.29, 8.04], "O106": [1.25, 7.65, 9.76], "O107": [4.68, 4.48, 8.83], "O108": [9.48, 2.62, 10.47], "O109": [10.73, 7.66, 2.03], "Os110": [2.73, 7.64, 8.69]}}, "gap_in_hse06_ev": 5.53, "gap_in_r2scan_ev": 4.41, "levels": [{"charges": "+3/+2", "above_valence_edge_in_hse06_ev": 0.18, "below_conduction_edge_in_hse06_ev": 5.34, "above_valence_edge_in_r2scan_ev": -0.33}, {"charges": "+2/+1", "above_valence_edge_in_hse06_ev": 1.49, "below_conduction_edge_in_hse06_ev": 4.03, "above_valence_edge_in_r2scan_ev": 0.81}, {"charges": "+1/0", "above_valence_edge_in_hse06_ev": 2.89, "below_conduction_edge_in_hse06_ev": 2.63, "above_valence_edge_in_r2scan_ev": 2.14}, {"charges": "0/−1", "above_valence_edge_in_hse06_ev": 4.16, "below_conduction_edge_in_hse06_ev": 1.36, "above_valence_edge_in_r2scan_ev": 3.13}], "vertical_levels": [{"from_charge": "+3", "to_charge": "+2", "above_valence_edge_in_hse06_ev": 1.42, "below_conduction_edge_in_hse06_ev": 4.11}, {"from_charge": "+2", "to_charge": "+1", "above_valence_edge_in_hse06_ev": 2.59, "below_conduction_edge_in_hse06_ev": 2.93}, {"from_charge": "+1", "to_charge": "+2", "above_valence_edge_in_hse06_ev": 0.44, "below_conduction_edge_in_hse06_ev": 5.09}, {"from_charge": "+1", "to_charge": "0", "above_valence_edge_in_hse06_ev": 4.36, "below_conduction_edge_in_hse06_ev": 1.16}, {"from_charge": "0", "to_charge": "+1", "above_valence_edge_in_hse06_ev": 1.78, "below_conduction_edge_in_hse06_ev": 3.74}, {"from_charge": "0", "to_charge": "−1", "above_valence_edge_in_hse06_ev": 5.6, "below_conduction_edge_in_hse06_ev": -0.07, "notes_on_hse06": ["Here it lies within the conduction band."]}, {"from_charge": "−1", "to_charge": "0", "above_valence_edge_in_hse06_ev": 2.61, "below_conduction_edge_in_hse06_ev": 2.91}], "u_by_charge_in_hse06_ev": {"+2": 1.31, "+1": 1.4, "0": 1.27}, "states_in_hse06": [{"charge": "+3", "unpaired_electrons": 2, "carriers": "on or beside the defect", "lowest_of_the_charges_tried_at_fermi_levels": "below 0.18 eV", "formation_energy_in_r2scan_ev": 5.19, "correction_included_in_hse06_ev": 2.53, "bonds_of_the_added_Os": "O at 1.81, O at 1.82, O at 1.87, O at 1.96, O at 2.03, O at 2.10 Å", "atoms_with_most_spin": [{"atom": "Os110", "spin": 1.35}, {"atom": "O106", "spin": 0.18, "from_the_added_atom_angstrom": 2.0, "bonds": "Al at 1.84, Al at 1.95, Os at 1.96 Å"}, {"atom": "O93", "spin": 0.17, "from_the_added_atom_angstrom": 1.8, "bonds": "Al at 1.77, Os at 1.81 Å"}], "other_minima": [{"uncorrected_energy_over_this_in_hse06_ev": -0.14, "unpaired_electrons": 4, "carriers": "some trapped elsewhere in the film"}, {"uncorrected_energy_over_this_in_hse06_ev": 0.34, "unpaired_electrons": 0}], "unpaired_electrons_tried_in_either_method": [0, 2, 4], "starts": {"HSE06": 3, "r²SCAN": 17}, "largest_force_ev_per_angstrom": 0.028, "relaxed_positions_of_atoms_that_moved_over_0.15_angstrom": {"Al2": [4.73, 0.8, 7.72], "Al3": [2.34, 4.02, 1.63], "Al4": [3.34, 3.42, 9.51], "Al5": [-0.49, 9.06, 6.42], "Al7": [3.32, 7.9, 3.97], "Al12": [7.96, 10.05, 8.23], "Al13": [0.64, 6.26, 5.08], "Al14": [3.62, 5.35, 4.32], "Al17": [7.25, 4.83, 5.55], "Al19": [1.94, 7.57, 0.93], "Al20": [8.8, 7.17, 4.03], "Al22": [6.32, 7.43, 3.69], "Al23": [2.74, 0.23, 9.81], "Al24": [0.31, 5.75, 1.96], "Al28": [5.82, 8.64, 6.73], "Al30": [9.8, 3.71, 4.04], "Al32": [5.45, 9.97, 9.85], "Al33": [0.96, 1.54, 2.68], "Al34": [4.78, 7.9, 1.28], "Al41": [10.07, 1.04, 5.62], "O44": [9.97, 5.76, 3.92], "O47": [9.61, 9.0, 8.42], "O48": [4.96, 10.23, 6.45], "O49": [7.43, 6.35, 4.82], "O51": [5.66, 8.76, 2.56], "O53": [2.25, 6.57, 4.48], "O56": [6.11, 3.82, 4.56], "O59": [4.02, 3.68, 0.55], "O60": [2.25, 9.95, 0.6], "O61": [8.82, 0.72, 4.42], "O63": [4.63, 7.4, 7.46], "O69": [4.69, 6.79, 4.18], "O70": [0.65, 3.98, 2.43], "O71": [6.26, 0.14, 8.56], "O73": [6.32, 0.19, 4.09], "O76": [5.02, 6.24, 12.07], "O77": [8.42, 10.12, 6.48], "O78": [2.84, 0.73, 7.19], "O79": [3.91, 1.61, 9.55], "O80": [7.72, 6.95, 2.52], "O81": [2.49, 2.04, 2.02], "O85": [9.96, 7.57, 5.71], "O88": [6.04, 8.47, 10.47], "O91": [6.56, 8.6, 5.14], "O98": [3.83, 9.71, 8.98], "O99": [7.03, 8.43, 8.05], "O103": [0.73, 4.9, 6.14], "O106": [1.41, 7.83, 9.75], "Os110": [3.03, 7.8, 8.64]}}, {"charge": "+2", "unpaired_electrons": 3, "carriers": "on or beside the defect", "lowest_of_the_charges_tried_at_fermi_levels": "above 0.18 eV and below 1.49 eV", "formation_energy_in_r2scan_ev": 4.86, "correction_included_in_hse06_ev": 1.36, "bonds_of_the_added_Os": "O at 1.86, O at 1.94, O at 1.95, O at 1.97, O at 2.07, O at 2.10 Å", "atoms_with_most_spin": [{"atom": "Os110", "spin": 2.04}, {"atom": "O93", "spin": 0.29, "from_the_added_atom_angstrom": 1.9, "bonds": "Al at 1.74, Os at 1.86 Å"}, {"atom": "O106", "spin": 0.16, "from_the_added_atom_angstrom": 2.0, "bonds": "Al at 1.83, Al at 1.92, Os at 1.95 Å"}, {"atom": "O102", "spin": 0.16, "from_the_added_atom_angstrom": 2.0, "bonds": "Al at 1.84, Al at 1.84, Os at 1.97 Å"}], "other_minima": [{"uncorrected_energy_over_this_in_hse06_ev": 0.23, "unpaired_electrons": 1}], "unpaired_electrons_tried_in_either_method": [1, 3], "starts": {"HSE06": 2, "r²SCAN": 15}, "largest_force_ev_per_angstrom": 0.028, "relaxed_positions_of_atoms_that_moved_over_0.15_angstrom": {"Al5": [-0.45, 9.08, 6.47], "Al12": [8.01, 10.1, 8.23], "Al20": [8.47, 7.25, 4.09], "Al22": [6.06, 7.03, 3.18], "Al31": [2.34, 9.98, 6.22], "Al32": [5.49, 10.01, 9.82], "Al34": [4.68, 7.91, 1.14], "Al41": [9.96, 0.99, 5.69], "O44": [9.81, 5.92, 3.93], "O49": [7.14, 6.08, 4.47], "O61": [8.78, 0.71, 4.39], "O63": [4.72, 7.39, 7.46], "O70": [0.64, 4.09, 2.58], "O71": [6.28, 0.14, 8.5], "O76": [5.33, 6.33, 12.34], "O77": [8.53, 10.27, 6.5], "O79": [3.87, 1.71, 9.7], "O85": [9.79, 7.56, 5.87], "O91": [6.95, 8.42, 5.22], "O93": [2.12, 8.53, 7.15], "O98": [3.87, 9.78, 8.95], "O102": [3.49, 7.43, -0.18], "O103": [0.67, 4.91, 6.13], "O106": [1.47, 7.88, 9.72], "Os110": [3.07, 7.87, 8.61]}}, {"charge": "+1", "unpaired_electrons": 2, "carriers": "on or beside the defect", "lowest_of_the_charges_tried_at_fermi_levels": "above 1.49 eV and below 2.89 eV", "formation_energy_in_r2scan_ev": 5.67, "correction_included_in_hse06_ev": 0.45, "bonds_of_the_added_Os": "O at 1.89, O at 1.97, O at 1.99, O at 2.07, O at 2.11, O at 2.28 Å", "atoms_with_most_spin": [{"atom": "Os110", "spin": 1.45}, {"atom": "O93", "spin": 0.23, "from_the_added_atom_angstrom": 1.9, "bonds": "Al at 1.73, Os at 1.89 Å"}, {"atom": "O102", "spin": 0.14, "from_the_added_atom_angstrom": 2.0, "bonds": "Al at 1.82, Al at 1.84, Os at 1.99 Å"}], "other_minima": [{"uncorrected_energy_over_this_in_hse06_ev": 0.99, "unpaired_electrons": 4}], "unpaired_electrons_tried_in_either_method": [0, 2, 4], "starts": {"HSE06": 2, "r²SCAN": 14}, "largest_force_ev_per_angstrom": 0.029, "relaxed_positions_of_atoms_that_moved_over_0.15_angstrom": {"Al5": [-0.41, 9.07, 6.48], "Al20": [8.46, 7.26, 4.14], "Al22": [6.06, 7.05, 3.18], "Al30": [9.77, 3.71, 4.09], "Al31": [2.33, 9.95, 6.21], "Al34": [4.67, 7.93, 1.12], "Al41": [9.97, 0.99, 5.68], "O44": [9.8, 5.91, 3.95], "O46": [0.67, 10.34, 5.82], "O49": [7.13, 6.06, 4.47], "O61": [8.78, 0.73, 4.39], "O70": [0.65, 4.11, 2.59], "O71": [6.34, 0.14, 8.48], "O76": [5.34, 6.36, 12.34], "O77": [8.55, 10.26, 6.49], "O85": [9.78, 7.55, 5.87], "O93": [2.11, 8.48, 7.09], "O98": [3.93, 9.96, 8.92], "O102": [3.5, 7.46, -0.19], "O103": [0.66, 4.9, 6.13], "O106": [1.42, 7.85, 9.77], "Os110": [3.1, 7.86, 8.57]}}, {"charge": "0", "unpaired_electrons": 1, "carriers": "on or beside the defect", "lowest_of_the_charges_tried_at_fermi_levels": "above 2.89 eV and below 4.16 eV", "formation_energy_in_r2scan_ev": 7.81, "bonds_of_the_added_Os": "O at 2.01, O at 2.02, O at 2.05, O at 2.09, O at 2.18, O at 2.34 Å", "atoms_with_most_spin": [{"atom": "Os110", "spin": 0.78}], "other_minima": [{"uncorrected_energy_over_this_in_hse06_ev": 0.8, "unpaired_electrons": 3}], "unpaired_electrons_tried_in_either_method": [1, 3, 5], "starts": {"HSE06": 3, "r²SCAN": 15}, "largest_force_ev_per_angstrom": 0.031, "relaxed_positions_of_atoms_that_moved_over_0.15_angstrom": {"Al5": [0.12, 8.84, 6.7], "Al20": [8.41, 7.28, 4.12], "Al22": [6.04, 7.03, 3.15], "Al34": [4.66, 7.95, 1.1], "O76": [5.33, 6.37, 12.31], "O85": [9.87, 7.52, 6.0], "O93": [1.89, 8.54, 7.02], "O98": [3.98, 10.02, 8.91], "O102": [3.5, 7.49, -0.16], "O106": [1.39, 7.82, 9.77], "Os110": [3.1, 7.89, 8.55]}}, {"charge": "−1", "unpaired_electrons": 0, "carriers": "on or beside the defect", "lowest_of_the_charges_tried_at_fermi_levels": "above 4.16 eV", "formation_energy_in_r2scan_ev": 10.94, "correction_included_in_hse06_ev": -0.02, "bonds_of_the_added_Os": "O at 2.03, O at 2.11, O at 2.14, O at 2.26, O at 2.28, O at 2.37 Å", "other_minima": [{"uncorrected_energy_over_this_in_hse06_ev": 0.66, "unpaired_electrons": 2}], "unpaired_electrons_tried_in_either_method": [0, 2, 4], "starts": {"HSE06": 2, "r²SCAN": 15}, "largest_force_ev_per_angstrom": 0.024, "relaxed_positions_of_atoms_that_moved_over_0.15_angstrom": {"Al5": [-0.18, 8.91, 6.54], "Al13": [0.55, 6.43, 5.22], "Al20": [8.5, 7.26, 4.22], "Al22": [6.1, 7.09, 3.18], "Al30": [9.82, 3.77, 4.13], "Al31": [2.36, 9.65, 6.45], "Al34": [4.67, 7.96, 1.08], "O44": [9.87, 5.89, 3.99], "O47": [9.64, 9.06, 8.47], "O49": [7.15, 6.04, 4.47], "O61": [8.81, 0.72, 4.37], "O70": [0.69, 4.1, 2.58], "O76": [5.38, 6.4, 12.3], "O77": [8.6, 10.27, 6.46], "O78": [2.9, 0.62, 7.15], "O80": [7.75, 7.05, 2.41], "O85": [9.59, 7.53, 5.8], "O88": [6.17, 8.56, 10.42], "O93": [1.49, 8.07, 6.68], "O98": [4.03, 10.02, 8.94], "O102": [3.51, 7.61, -0.23], "O103": [0.65, 4.92, 6.13], "O106": [1.36, 7.82, 9.75], "Os110": [2.98, 7.96, 8.4]}}]}